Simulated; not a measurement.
{"formula": "Ta4Mo2Ga3C3", "space_group": "C2/c", "property": "plasma frequency and Fermi velocity", "method": {"name": "r²SCAN", "program": "The DFT code and BoltzTraP2 26.3.1", "known_error": "In our tests on 28 metals, its plasma frequencies missed the measured ones by 13% in the median and were mostly too high, most of all in the magnets Fe and FeSn, at 1.7 and 2.6 times the measured."}, "notes": ["BoltzTraP2 interpolated the bands from 468 irreducible k-points. The sums over the Fermi surface are at 300 K, without spin–orbit coupling. The plasma frequency is Drude's, unscreened. All electrons are taken to have one mean free path λ, which isn't calculated. Correlations that make electrons heavier are left out."], "values": {"plasma_frequency_eV": 3.58, "rms_fermi_velocity_1e5_m_per_s": 4.1, "resistivity_times_mean_free_path_1e-16_ohm_m2": 16.9, "lowest_plasma_frequency_eV": 2.36, "highest_plasma_frequency_eV": 4.14, "resistivity_times_mean_free_path_along_best_axis_1e-16_ohm_m2": 13.1, "resistivity_times_mean_free_path_along_worst_axis_1e-16_ohm_m2": 32.0}, "structure": {"cell": {"a": 9.331, "b": 5.391, "c": 13.606, "beta": 103.26}, "sites": [["Ta", "8f", 0.114, 0.0879, 0.0916], ["Ta", "8f", 0.2216, 0.0808, 0.4085], ["Mo", "8f", 0.0514, 0.4197, 0.9138], ["Ga", "4e", 0, 0.8945, 0.25], ["Ga", "8f", 0.1554, 0.4279, 0.2512], ["C", "4c", 0.25, 0.25, 0], ["C", "8f", 0.0857, 0.2428, 0.5001]], "relaxed_in": "r²SCAN", "starting_structure": "a calculated one from the Open Quantum Materials Database"}, "ground_state": {"method": "r²SCAN", "program": "dft", "energy_above_hull_meV_per_atom": 70, "magnetic_order": "none"}, "notes_on_the_results": {"notes": ["The plasma frequency is 4.14 eV at 5° from a, 3.97 along b and 2.36 at 5° from the normal to the ab plane, with a root mean square of 3.58. On their own k-mesh, these sums have 0.40 states per eV and atom at the Fermi level.", "The resistivity times λ is 13.1 × 10⁻¹⁶ Ω m² at 6° from a, 14.2 along b and 32.0 at 6° from the normal to the ab plane, with a harmonic mean of 16.9."]}, "run_times": {"this_property": ["r²SCAN single point with band energies, 5 runs (24 atoms, 144 k-points): from 48 s (bands at 70 k-points) to 2.8 min (bands at 468 k-points) on 16 vCPUs (Intel Xeon), summing to 9.2 min.", "BoltzTraP2, band interpolation and Boltzmann transport, 3 runs (24 atoms, 11 bands): from 4 s (70 irreducible k-points) to 4 s (468 irreducible k-points) on 4 vCPUs (AMD EPYC), summing to 12 s.", "Together these used 2.5 vCPU-hours."]}}